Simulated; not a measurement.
{"formula": "C16H20Co3N14O12", "space_group": "P-1", "property": "band gap and magnetic moments under pressure", "method": {"name": "r²SCAN+rVV10, from cells of slightly less and more volume with the shape and atoms relaxed, at 0 K", "program": "dft", "known_error": "In our tests of r²SCAN on nine mostly stiff crystals without moments, the gap's dE/d ln V was on average 1.0 eV from the measured one and its dE/dP 7 meV per GPa, though a soft crystal's error per GPa can be many times that, and those tests say nothing of a magnet's slopes."}, "notes": ["Its molecules, chains or layers are only weakly bound to one another, so the modulus, and any slope per GPa, is rough.", "The remaining notes are on the crystal's structure and ground state.", "r²SCAN makes azides too stable beside N₂. So an azide can seem stable though the real one would release energy by giving off N₂.", "Without a U, the gap in r²SCAN+rVV10 of a compound with moments on an open d shell can be several times too narrow.", "r²SCAN+rVV10 can choose the wrong magnetic order, or give one to a crystal that really has none."], "caution": "Some of these results are doubtful; see the notes after them.", "values": {"gap_slope_with_pressure_meV_per_GPa": 26.2, "gap_slope_with_log_volume_eV": -0.58, "least_direct_gap_slope_with_log_volume_eV": -0.61, "log_moment_slope_with_log_volume": 0.0, "hydrostatic_bulk_modulus_GPa": 22.0}, "structure": {"cell": {"a": 8.348, "b": 8.762, "c": 9.898, "alpha": 105.59, "beta": 112.79, "gamma": 94.14}, "sites": [["Co", "1a", 0, 0, 0], ["Co", "2i", 0.0063, 0.0506, 0.6671], ["C", "2i", 0.1834, 0.3051, 0.9873], ["C", "2i", 0.2479, 0.8735, 0.8506], ["C", "2i", 0.2818, 0.4773, 0.0541], ["C", "2i", 0.3073, 0.5447, 0.9509], ["C", "2i", 0.3454, 0.5723, 0.2088], ["C", "2i", 0.3904, 0.7689, 0.8789], ["C", "2i", 0.432, 0.7313, 0.2547], ["C", "2i", 0.4547, 0.7922, 0.1475], ["O", "2i", 0.0259, 0.4522, 0.2815], ["O", "2i", 0.114, 0.2509, 0.0623], ["O", "2i", 0.1533, 0.7838, 0.4034], ["O", "2i", 0.1788, 0.2297, 0.8583], ["O", "2i", 0.1826, 0.89, 0.7191], ["O", "2i", 0.2168, 0.9377, 0.9647], ["N", "2i", 0.1359, 0.0277, 0.2301], ["N", "2i", 0.1562, 0.1186, 0.5501], ["N", "2i", 0.1862, 0.2561, 0.5567], ["N", "2i", 0.2195, 0.3898, 0.5648], ["N", "2i", 0.291, 0.0893, 0.2935], ["N", "2i", 0.3908, 0.6984, 0.9976], ["N", "2i", 0.4389, 0.1484, 0.3515], ["H", "2i", 0.0617, 0.3803, 0.2084], ["H", "2i", 0.0778, 0.425, 0.3767], ["H", "2i", 0.1028, 0.6672, 0.3572], ["H", "2i", 0.2041, 0.8083, 0.5151], ["H", "2i", 0.2591, 0.4784, 0.8293], ["H", "2i", 0.3292, 0.523, 0.293], ["H", "2i", 0.3638, 0.672, 0.773], ["H", "2i", 0.4823, 0.8083, 0.3737], ["H", "2i", 0.4761, 0.0861, 0.8221], ["H", "2i", 0.5204, 0.8447, 0.9191]], "relaxed_in": "r²SCAN+rVV10", "starting_structure": "a measured one from the Crystallography Open Database"}, "ground_state": {"method": "r²SCAN+rVV10", "program": "dft", "energy_above_hull_meV_per_atom": 257, "band_gap_eV": 1.26, "magnetic_order": "ferromagnetic", "kind_of_order_is_decided_in_this_method": false}, "notes_on_the_results": {"notes": ["With 2% less and more volume (steps of 0.02 in ln V), and the shape and atoms relaxed, in the same magnetic order, the pressure changes by +0.48 and −0.41 GPa, which is a bulk modulus of 22.0 GPa. Each 1% of volume changes a by 0.56%, b by 0.21% and c by 0.17%, and the angles too.", "The r²SCAN+rVV10 gap changes by +12 meV when squeezed and by −11 meV when stretched, so dE/d ln V is −0.58 eV and dE/dP is 26.2 meV per GPa.", "The least direct gap changes by +13 meV when squeezed and by −12 meV when stretched, so its dE/d ln V is −0.61 eV and its dE/dP is 27.8 meV per GPa.", "The integral of the spin density's size, which is 0.14 μB per atom, changes by +0.01% when squeezed and by −0.01% when stretched, so d ln m/d ln V is 0.00. The net moment doesn't change.", "A slope of under 1 eV in the volume is within the method's error, so even its sign is unsure.", "The remaining notes are on the crystal's structure and ground state.", "Its volume ends 6% smaller than in the measured structure from which it began. The calculation leaves out thermal and zero-point expansion.", "The magnetic order is undecided, since the lowest states are too close to rank with confidence."]}, "run_times": {"this_property": ["r²SCAN+rVV10 relaxation in a fixed cell, 9 runs (65 atoms, 80 k-points, spin-polarised): from 2.5 min (1 step) to 8.8 min (8 steps) on 16 vCPUs (AMD EPYC), summing to 60 min.", "r²SCAN+rVV10 single point with band energies, 3 runs (65 atoms, 80 k-points, spin-polarised): from 2.9 min (bands at 61 k-points) to 3.5 min (bands at 65 k-points) on 16 vCPUs (AMD EPYC), summing to 9.7 min.", "Together these used 19 vCPU-hours."]}}